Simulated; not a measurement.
{"formula": "Y3Au2Al9", "space_group": "Immm", "property": "optical response and colour of a metal", "method": {"name": "r²SCAN", "program": "dft", "known_error": "In our tests on 21 metals, its reflectance near 633 nm missed the measured one by 4 percentage points in the median, but by 19 to 28 in copper, TiN and AuAl₂, and in an earlier test by 38 in VN."}, "notes": ["The spectrum is that of independent particles, without local fields or spin–orbit coupling. The free electrons' damping isn't calculated, but taken as 0.1 eV. The transitions between bands are smeared by 0.1 eV, and their lifetimes, which would smooth peaks and dips, are left out.", "A reflectance is a flat surface's at normal incidence, and the colour is that of its mirror reflection in daylight. They and ε are means over polarisations. The film is free-standing and has that mean ε, and the sunlight is AM1.5G. The sphere is far smaller than the wavelength, and a value for a range is a mean over photon energy. The dip is the lowest clear local minimum from 390 to 750 nm, and its place is only rough.", "The lowest plasmon is taken as the first energy at which ε₁ rises through zero with an ε₂ under 2, or under 5 if that zero is sharp. The strongest peak of energy loss can lie far higher. Over 8 eV ε₁ often grazes zero, so the plasmon can be many eV wide, and another zero could have counted. Its energy hasn't been tested against measurement."], "structure": {"cell": {"a": 4.277, "b": 10.17, "c": 12.289}, "sites": [["Y", "2a", 0, 0, 0], ["Y", "4i", 0, 0, 0.3119], ["Au", "4h", 0, 0.2124, 0.5], ["Al", "2d", 0.5, 0, 0.5], ["Al", "8l", 0, 0.279, 0.132], ["Al", "8l", 0, 0.3731, 0.3381]], "relaxed_in": "r²SCAN", "starting_structure": "a calculated one from the Alexandria database"}, "values": {"unscreened_plasma_energy_of_free_electrons_eV": 3.27, "least_unscreened_plasma_energy_over_polarisations_eV": 2.32, "polarisation_of_plasmon_and_onset": "along a", "lowest_plasmon_eV": 14.75, "interband_onset_eV": null, "reflectance_percent": {"450 nm": 59, "550 nm": 61, "633 nm": 57, "650 nm": 57}, "permittivity_at_633_nm": {"ε1": 6.6, "ε2": 29}, "dip_in_reflectance": {"wavelength_nm": 660, "reflectance_percent": 57}, "interband_ε2": {"0.5 eV": 47, "0.75 eV": 41, "1 eV": 39, "1.25 eV": 35, "1.5 eV": 33, "2 eV": 31, "3 eV": 20, "5 eV": 7.1}, "colour_CIELAB": {"L*": 82, "a*": -1, "b*": 1, "C*": 2}, "sunlight_absorbed_by_an_opaque_piece_percent": 40, "daylight_through_a_10_nm_film_percent": 15, "width_of_hyperbolic_range_eV": 0.0, "absorption_of_a_small_sphere_in_water_um2_per_um3": {"400 to 700 nm": 11, "700 to 1350 nm": 3.9}, "mean_interband_ε2_from_800_to_2500_nm": 38}, "ground_state": {"method": "r²SCAN", "program": "dft", "energy_above_hull_meV_per_atom": 36, "magnetic_order": "none"}, "notes_on_the_results": {"notes": ["The free electrons' plasma energy is 3.27 eV (3.8 along a, 3.4 along b and 2.3 along c). The plasmon is given for light polarised along a, where the crystal conducts best. That polarisation's ε₁ first rises through zero at 0.85 eV, but with an ε₂ of 35 that is too damped to count as a plasmon. The lowest zero that is sharp, or has little loss, is the plasmon at 14.75 eV.", "For light polarised along a, the ε₂ of the transitions between bands is already over 1 at 0.3 eV, the lowest energy that is looked at, so no onset is given. A clear window, in which it stays under 1 just above the plasmon, is looked for only where the plasmon lies under 5 eV.", "At 633 nm, by axis, ε is 9.0 + 29i along a, −0.75 + 25i along b and 12 + 35i along c. Depending on the polarisation, it reflects 56% along a, 58% along b and 59% along c, a contrast of 3 points.", "The absorption of a small sphere of it in water has no strong, clear peak between 0.5 and 5 eV, but rises to 69 μm² per μm³ by 5 eV. The sphere's plasmon needs ε₁ near −3.5 and a small ε₂.", "From 1.52 eV to 2.20 eV, ε₁ is negative for one polarisation and positive for another, and that is the widest of several such stretches. But to count as hyperbolic it has to be larger in size than ε₂ in both, and no such range is 0.05 eV wide. Within that stretch it comes nearest at 1.76 eV, where ε is 6.9 + 24i along a, −3.7 + 28i along b and 11 + 31i along c."]}, "run_times": {"this_property": ["r²SCAN single point with independent-particle optics (14 atoms, 288 k-points, 144-point k-mesh for the optics, 143 bands, k·p interpolation between the k-points): 44 s on 16 vCPUs (AMD EPYC)."]}}